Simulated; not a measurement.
{"formula": "SrRhPdSn2", "space_group": "I-4m2", "property": "plasma frequency and Fermi velocity", "method": {"name": "r²SCAN", "program": "The DFT code and BoltzTraP2 26.3.1", "known_error": "In our tests on 28 metals, its plasma frequencies missed the measured ones by 13% in the median and were mostly too high, most of all in the magnets Fe and FeSn, at 1.7 and 2.6 times the measured."}, "notes": ["BoltzTraP2 interpolated the bands from 161 irreducible k-points. The sums over the Fermi surface are at 300 K, without spin–orbit coupling. The plasma frequency is Drude's, unscreened. All electrons are taken to have one mean free path λ, which isn't calculated. Correlations that make electrons heavier are left out."], "caution": "The crystal's structure or ground state is in some doubt; see the notes after the results.", "structure": {"cell": {"a": 4.591, "c": 11.095}, "sites": [["Sr", "2a", 0, 0, 0], ["Rh", "2c", 0, 0.5, 0.25], ["Pd", "2d", 0, 0.5, 0.75], ["Sn", "4e", 0, 0, 0.365]], "relaxed_in": "r²SCAN", "starting_structure": "a calculated one from the Alexandria database"}, "values": {"plasma_frequency_eV": 4.7, "rms_fermi_velocity_1e5_m_per_s": 5.77, "resistivity_times_mean_free_path_1e-16_ohm_m2": 13.5, "lowest_plasma_frequency_eV": 4.2, "highest_plasma_frequency_eV": 4.93, "resistivity_times_mean_free_path_along_best_axis_1e-16_ohm_m2": 11.6, "resistivity_times_mean_free_path_along_worst_axis_1e-16_ohm_m2": 20.0}, "ground_state": {"method": "r²SCAN", "program": "dft", "energy_above_hull_meV_per_atom": 48, "magnetic_order": "none"}, "notes_on_the_results": {"notes": ["The plasma frequency is 4.93 eV in the ab plane and 4.20 along c, with a root mean square of 4.70. On their own k-mesh, these sums have 0.59 states per eV and atom at the Fermi level.", "The resistivity times λ is 11.6 × 10⁻¹⁶ Ω m² in the ab plane and 20.0 along c, with a harmonic mean of 13.5.", "The remaining notes are on the crystal's structure and ground state.", "Another structure of this formula, one from OQMD in space group P4/nmm, lies 45 meV per atom below the crystal."]}, "run_times": {"this_property": ["r²SCAN single point with band energies, 3 runs (5 atoms, 400 k-points): from 25 s (bands at 66 k-points) to 75 s (bands at 320 k-points) on 4 vCPUs (Intel Xeon), summing to 2.2 min.", "BoltzTraP2, band interpolation and Boltzmann transport, 2 runs (5 atoms, 4 bands): 5 s (161 irreducible k-points) and 6 s (66 irreducible k-points) on 4 vCPUs (AMD EPYC).", "Together these used 9.6 vCPU-minutes."]}}